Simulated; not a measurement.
{"formula": "Ba2AlO3F", "space_group": "P4/nmm", "property": "electric field gradients and quadrupole couplings", "method": {"name": "r²SCAN", "program": "dft", "known_error": "In our tests on 74 crystals, 83 quadrupole couplings of various elements lay typically 10% from the measured ones, and within 25% four times in five, though small ones can be far off."}, "notes": ["The gradients are for atoms at rest. Vzz is the tensor's principal value of largest size. A coupling is the size of eQVzz/h, for the isotope's tabulated quadrupole moment Q (Stone, IAEA, INDC(NDS)-0833, 2021). A site's number counts its element's sites in the structure's order.", "The remaining notes are on the crystal's structure and ground state.", "The gap in r²SCAN is typically 20 to 30% too narrow, by our tests."], "caution": "Some of these results are doubtful; see the notes after them.", "structure": {"origin_choice": 2, "cell": {"a": 3.856, "c": 14.213}, "sites": [["Ba", "2c", 0.25, 0.25, 0.102], ["Ba", "2c", 0.25, 0.25, 0.3767], ["Al", "2c", 0.25, 0.25, 0.776], ["O", "2c", 0.25, 0.25, 0.9032], ["O", "4f", 0.75, 0.25, 0.248], ["F", "2c", 0.25, 0.25, 0.5742]], "relaxed_in": "r²SCAN", "starting_structure": "a calculated one from the Open Quantum Materials Database"}, "values": {"sites": {"Ba1": {"Vzz_1e21_V_per_m2": 4.45, "asymmetry": 0.0, "isotope": "137Ba", "quadrupole_coupling_size_MHz": 25.4, "highest_NQR_line_MHz": 12.7}, "Ba2": {"Vzz_1e21_V_per_m2": -8.81, "asymmetry": 0.0, "isotope": "137Ba", "quadrupole_coupling_size_MHz": 50.3, "highest_NQR_line_MHz": 25.1}, "Al": {"Vzz_1e21_V_per_m2": 0.35, "asymmetry": 0.0, "Vzz_axis": "along c (towards a neighbouring O)", "isotope": "27Al", "quadrupole_coupling_size_MHz": 1.25, "highest_NQR_line_MHz": 0.375}, "O1": {"Vzz_1e21_V_per_m2": 2.86, "asymmetry": 0.0, "isotope": "17O", "quadrupole_coupling_size_MHz": 1.77, "highest_NQR_line_MHz": 0.531}, "O2": {"Vzz_1e21_V_per_m2": 6.15, "asymmetry": 0.8, "isotope": "17O", "quadrupole_coupling_size_MHz": 3.81, "highest_NQR_line_MHz": 1.04}, "F": {"Vzz_1e21_V_per_m2": 0.084, "asymmetry": 0.0}}}, "ground_state": {"method": "r²SCAN", "program": "dft", "energy_above_hull_meV_per_atom": 88, "magnetic_order": "none"}, "notes_on_the_results": {"notes": ["By Löwdin's projections, Al's p orbital along the axis of Vzz holds 0.41 electrons, and the two across it 0.45 each on average. These counts move charge from anions to cations, so they compare only between sites with like neighbours, and to about 0.03 electron. In our tests an imbalance of under 0.2 electron followed the gradient poorly.", "Where the asymmetry is near 1, Vzz's sign and axis say little."]}, "run_times": {"this_property": ["r²SCAN single point with electric field gradients (14 atoms, 196 k-points): 10 s on 4 vCPUs (AMD EPYC).", "r²SCAN single point (14 atoms, 196 k-points): 13 s on 4 vCPUs (AMD EPYC).", "Together these used 92 vCPU-seconds."]}}